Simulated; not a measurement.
{"material": "amorphous Y₀.₇P₀.₃O₁.₁N₀.₄₇ on Si", "family": "amorphous insulators on silicon, germanium and other cubic channels", "design": {"channel": "Si", "host": "Y", "guest": "P", "share": 0.3, "nitrogen": 0.3}, "what": "one periodic stack of amorphous Y₀.₇P₀.₃O₁.₁N₀.₄₇ and Si(001), with two interfaces", "formula": "Y32N26O60P14Si88", "method": "A stack is periodic, with two abrupt interfaces on Si(001), and has no native oxide, interlayer, hydrogen or fixed charge. The insulator has just enough extra anions to take the electrons of the faces' cut bonds. The insulator was melted and quenched between the faces by the learned potential PET-MAD, with every mass set to 25 u, under restraints that keep the channel whole, its back bonds free of anions, the anions apart and the film unpolarised. Then r²SCAN relaxed it for up to about eight steps at one k-point, with the channel's inner planes held, and lined up the two sides by the potentials at their atoms. The insulator's edges are medians over 6 cells of the glass alone, which PET-MAD quenched and r²SCAN relaxed. They are from PBE0 with 1/ε∞ of exact exchange, in one snapshot of PET-MAD's zero-point and 300 K vibrations. The channel's edges are HSE06's at r²SCAN's lattice, with the valence edge raised as spin–orbit coupling raises r²SCAN's. The code is our DFT code, but for the channel's lattice and spin–orbit shift and the glass's ε∞, which are VASP's.", "check_against_measurements": {"summary": "This method failed its check, against internal photoemission from one group on 12 channels and photoemission from seven groups on silicon. Between channels, a change in the insulator's conduction edge over the channel's valence edge was 0.68 eV off (root mean square), where 0.5 was allowed and predicting no change gives 0.70. A change of insulator was 0.69 eV off for electrons, against 0.64, and 0.87 for holes, against 0.92. Without silica, both were about twice as far off as predicting no change. Against internal photoemission, the conduction edges of insulators other than silica lay 0.5 eV too low on silicon, on average, and 0.5 eV too high on germanium. Barriers for holes were 0.7 eV too high on average, and Al₂O₃'s and HfO₂'s on silicon 0.9 to 2.3 eV too high. Nine of the alloy channels weren't compared, SiGe among them. The channel's gap, which the barrier for electrons subtracts, is unchecked, as are the density, the permittivity and the bonds.", "properties": {}}, "caveats": ["The potential feels no long-range field, and it sets where the ions near the interface end up, and so the interface's dipole. Melting eight pairs again in r²SCAN moved their mean barriers by up to 0.7 eV, and the standard errors leave that out.", "A stack has a gap if r²SCAN gives it over 0.3 eV at its one k-point. The others are averaged in, and the mean is unsound if they are the majority.", "By our own rule, a cell is partly crystallised if its cations' strongest Bragg peak is over half a perfect crystal's. Glassy ones have 0.15 to 0.4 of it, and some lie between.", "The hybrid's gaps of these glasses can miss those of real films by about 2 eV either way. Silica's is 9.9 eV against a measured 8.9 (Afanas'ev and Stesmans, 2000)."], "against_photoemission": "This very pair wasn't compared. In the check's Y₂O₃ on Si, the insulator's conduction edge over the channel's valence edge is 0.13 eV below the median of 2 series of measurements (whose values span 0.4 eV), and the barrier for holes is 0.14 eV below the median of 2 series of measurements (whose values span 0.8 eV). Nitrogen moves the valence edge, and this design may miss by another amount.", "this_stack": {"electron_barrier_ev": 1.874, "hole_barrier_ev": 2.301, "r2scan_gap_at_one_k_point_ev": 0.477}, "mean_of_all_stacks": {"electron_barrier_ev": null, "hole_barrier_ev": null, "percent_with_a_gap": 30.0}, "partly_crystallised": false, "strongest_bragg_peak_of_the_cations": 0.237, "mean_atom_of_the_channel_faces": {"bonds_to_insulator_anions": 2.0, "bonds_to_insulator_cations": 0.0, "bonds_along_the_face": 0.0, "share_with_under_four_bonds": 0.062}, "largest_force_left_ev_angstrom": 0.095, "quench_ps": 14.1, "structure_from_learned_potential": {"lattice_angstrom": [[10.88, 0.0, 0.0], [0.0, 10.88, 0.0], [0.0, 0.0, 31.296]], "sites_fractional": [["Si", 0.9733, 0.9917, 0.4344], ["Si", 0.2655, 0.2775, 0.434], ["Si", 0.0525, 0.5565, 0.4378], ["Si", 0.2464, 0.756, 0.4259], ["Si", 0.4494, 0.9398, 0.4479], ["Si", 0.7415, 0.24, 0.4354], ["Si", 0.4855, 0.486, 0.43], ["Si", 0.782, 0.7881, 0.4378], ["Si", 0.1247, 0.3887, 0.3915], ["Si", 0.3751, 0.1129, 0.3993], ["Si", 0.1175, 0.8866, 0.3883], ["Si", 0.3788, 0.6295, 0.3869], ["Si", 0.6307, 0.3756, 0.3898], ["Si", 0.8717, 0.13, 0.3887], ["Si", 0.6167, 0.8771, 0.3965], ["Si", 0.8854, 0.6371, 0.3935], ["Si", 0.0023, 0.2552, 0.3482], ["Si", 0.252, 0.0063, 0.3485], ["Si", 0.0015, 0.754, 0.3463], ["Si", 0.2524, 0.5014, 0.3461], ["Si", 0.4979, 0.2436, 0.3506], ["Si", 0.743, 0.9992, 0.3492], ["Si", 0.508, 0.754, 0.3472], ["Si", 0.7571, 0.5064, 0.3492], ["Si", 0.125, 0.125, 0.3042], ["Si", 0.375, 0.375, 0.3042], ["Si", 0.125, 0.625, 0.3042], ["Si", 0.375, 0.875, 0.3042], ["Si", 0.625, 0.125, 0.3042], ["Si", 0.875, 0.375, 0.3042], ["Si", 0.625, 0.625, 0.3042], ["Si", 0.875, 0.875, 0.3042], ["Si", 0.0, 0.0, 0.2607], ["Si", 0.25, 0.25, 0.2607], ["Si", 0.0, 0.5, 0.2607], ["Si", 0.25, 0.75, 0.2607], ["Si", 0.5, 0.0, 0.2607], ["Si", 0.75, 0.25, 0.2607], ["Si", 0.5, 0.5, 0.2607], ["Si", 0.75, 0.75, 0.2607], ["Si", 0.125, 0.375, 0.2173], ["Si", 0.375, 0.125, 0.2173], ["Si", 0.125, 0.875, 0.2173], ["Si", 0.375, 0.625, 0.2173], ["Si", 0.625, 0.375, 0.2173], ["Si", 0.875, 0.125, 0.2173], ["Si", 0.625, 0.875, 0.2173], ["Si", 0.875, 0.625, 0.2173], ["Si", 0.0, 0.25, 0.1738], ["Si", 0.25, 0.0, 0.1738], ["Si", 0.0, 0.75, 0.1738], ["Si", 0.25, 0.5, 0.1738], ["Si", 0.5, 0.25, 0.1738], ["Si", 0.75, 0.0, 0.1738], ["Si", 0.5, 0.75, 0.1738], ["Si", 0.75, 0.5, 0.1738], ["Si", 0.125, 0.125, 0.1304], ["Si", 0.375, 0.375, 0.1304], ["Si", 0.125, 0.625, 0.1304], ["Si", 0.375, 0.875, 0.1304], ["Si", 0.625, 0.125, 0.1304], ["Si", 0.875, 0.375, 0.1304], ["Si", 0.625, 0.625, 0.1304], ["Si", 0.875, 0.875, 0.1304], ["Si", 0.0009, 0.9978, 0.0844], ["Si", 0.2476, 0.2507, 0.086], ["Si", 0.9985, 0.5067, 0.0863], ["Si", 0.2499, 0.7472, 0.086], ["Si", 0.4958, 0.0066, 0.0861], ["Si", 0.7459, 0.2491, 0.0859], ["Si", 0.505, 0.4995, 0.0856], ["Si", 0.7492, 0.7478, 0.0878], ["Si", 0.1294, 0.3864, 0.0436], ["Si", 0.3641, 0.1232, 0.0396], ["Si", 0.1222, 0.8626, 0.04], ["Si", 0.3857, 0.6311, 0.0427], ["Si", 0.6234, 0.3715, 0.0395], ["Si", 0.8683, 0.1238, 0.042], ["Si", 0.6317, 0.8824, 0.0468], ["Si", 0.8675, 0.6255, 0.0415], ["Si", 0.9816, 0.2733, 0.0062], ["Si", 0.262, 0.9674, 0.9956], ["Si", 0.9694, 0.765, 0.995], ["Si", 0.2796, 0.4902, 0.9995], ["Si", 0.474, 0.2661, 0.9967], ["Si", 0.7622, 0.9784, 0.9966], ["Si", 0.4949, 0.7839, 0.0018], ["Si", 0.7699, 0.4769, 0.9959], ["O", 0.4013, 0.3675, 0.8281], ["O", 0.3718, 0.7095, 0.661], ["N", 0.877, 0.7327, 0.7457], ["O", 0.8793, 0.5796, 0.5436], ["Y", 0.2603, 0.0763, 0.6705], ["O", 0.1038, 0.6132, 0.5435], ["P", 0.1946, 0.3489, 0.6682], ["O", 0.5345, 0.1991, 0.5236], ["N", 0.7343, 0.5734, 0.7048], ["O", 0.5523, 0.7409, 0.9559], ["Y", 0.0876, 0.556, 0.9092], ["O", 0.5393, 0.5313, 0.6464], ["Y", 0.95, 0.5787, 0.6898], ["O", 0.2224, 0.2725, 0.4847], ["Y", 0.4796, 0.0109, 0.9144], ["O", 0.9964, 0.6932, 0.9499], ["N", 0.1569, 0.6598, 0.455], ["O", 0.3218, 0.1495, 0.7831], ["Y", 0.7057, 0.5302, 0.6104], ["P", 0.4972, 0.6229, 0.5181], ["O", 0.9329, 0.7911, 0.658], ["O", 0.3725, 0.1469, 0.8804], ["N", 0.3382, 0.8409, 0.5935], ["N", 0.5822, 0.8626, 0.604], ["N", 0.053, 0.2021, 0.9648], ["O", 0.2055, 0.9878, 0.9486], ["O", 0.472, 0.5302, 0.8862], ["O", 0.9038, 0.4477, 0.9012], ["P", 0.7788, 0.9593, 0.8518], ["N", 0.4236, 0.8374, 0.8692], ["Y", 0.3964, 0.3622, 0.5178], ["O", 0.8801, 0.3743, 0.9884], ["P", 0.7366, 0.6926, 0.7371], ["N", 0.7247, 0.533, 0.9477], ["N", 0.1729, 0.5089, 0.7718], ["Y", 0.2384, 0.8349, 0.8367], ["O", 0.6255, 0.5981, 0.5489], ["O", 0.8237, 0.8484, 0.5774], ["O", 0.9635, 0.4313, 0.7413], ["O", 0.6542, 0.7913, 0.7108], ["N", 0.8607, 0.2662, 0.6784], ["Y", 0.8682, 0.6988, 0.8167], ["O", 0.8068, 0.2613, 0.7775], ["O", 0.138, 0.7517, 0.7803], ["N", 0.8358, 0.032, 0.7078], ["O", 0.5238, 0.4365, 0.7507], ["O", 0.6565, 0.1887, 0.7077], ["Y", 0.2373, 0.7589, 0.5239], ["N", 0.5389, 0.5102, 0.4814], ["P", 0.0059, 0.5233, 0.53], ["P", 0.4549, 0.9268, 0.6059], ["P", 0.2726, 0.7782, 0.6354], ["N", 0.3315, 0.8431, 0.4601], ["N", 0.5204, 0.9693, 0.4959], ["P", 0.4004, 0.0433, 0.7656], ["O", 0.7544, 0.9022, 0.8055], ["N", 0.6454, 0.1338, 0.4535], ["Y", 0.7254, 0.0814, 0.7681], ["N", 0.0126, 0.1826, 0.8843], ["Y", 0.5068, 0.6154, 0.7076], ["O", 0.205, 0.877, 0.6621], ["Y", 0.7447, 0.7825, 0.9293], ["Y", 0.7531, 0.8891, 0.6488], ["Y", 0.0257, 0.9874, 0.9152], ["P", 0.1966, 0.6454, 0.7534], ["Y", 0.7239, 0.3791, 0.7286], ["O", 0.7288, 0.0963, 0.637], ["N", 0.9895, 0.4847, 0.4814], ["P", 0.0422, 0.4431, 0.7853], ["O", 0.1975, 0.2773, 0.7117], ["Y", 0.3726, 0.5263, 0.6117], ["O", 0.8983, 0.546, 0.6247], ["P", 0.7714, 0.5016, 0.9014], ["Y", 0.5439, 0.8467, 0.814], ["Y", 0.333, 0.364, 0.7646], ["Y", 0.9289, 0.9834, 0.5327], ["Y", 0.984, 0.7274, 0.5924], ["O", 0.6703, 0.9852, 0.955], ["N", 0.43, 0.0613, 0.6194], ["O", 0.2424, 0.5655, 0.9566], ["O", 0.1325, 0.6672, 0.7097], ["Y", 0.8896, 0.3047, 0.8424], ["O", 0.959, 0.1697, 0.5575], ["O", 0.6465, 0.9409, 0.8718], ["O", 0.3039, 0.4366, 0.6716], ["N", 0.8748, 0.8955, 0.4599], ["Y", 0.003, 0.2134, 0.7327], ["O", 0.7248, 0.7124, 0.4786], ["P", 0.0824, 0.2545, 0.9201], ["O", 0.0259, 0.0758, 0.474], ["O", 0.1056, 0.0474, 0.7153], ["Y", 0.0114, 0.2639, 0.4989], ["N", 0.9612, 0.5116, 0.8202], ["O", 0.2042, 0.2474, 0.6342], ["O", 0.704, 0.409, 0.8697], ["O", 0.3384, 0.6535, 0.7517], ["O", 0.1853, 0.6805, 0.6173], ["O", 0.7638, 0.6287, 0.8766], ["O", 0.7063, 0.0502, 0.5327], ["O", 0.0305, 0.4022, 0.5543], ["Y", 0.3839, 0.6824, 0.9141], ["O", 0.7341, 0.3435, 0.5934], ["Y", 0.202, 0.1737, 0.8433], ["O", 0.2025, 0.6831, 0.8787], ["Y", 0.3979, 0.3385, 0.9021], ["N", 0.8772, 0.8834, 0.9761], ["O", 0.4058, 0.0543, 0.7174], ["O", 0.5334, 0.0465, 0.7846], ["O", 0.3768, 0.3811, 0.9812], ["N", 0.8761, 0.878, 0.8757], ["Y", 0.0271, 0.865, 0.7137], ["P", 0.6053, 0.0909, 0.4991], ["P", 0.7758, 0.1461, 0.6815], ["O", 0.3893, 0.884, 0.9815], ["O", 0.0738, 0.4157, 0.6602], ["O", 0.8132, 0.3175, 0.4731], ["N", 0.1818, 0.3476, 0.9045], ["O", 0.357, 0.916, 0.781], ["N", 0.0754, 0.3, 0.7976], ["N", 0.6588, 0.6641, 0.7828], ["Y", 0.6524, 0.8315, 0.5355], ["O", 0.077, 0.8595, 0.5484], ["O", 0.7975, 0.0965, 0.8408], ["Y", 0.5571, 0.4964, 0.8253], ["O", 0.4415, 0.3518, 0.5842], ["Y", 0.5792, 0.2067, 0.5935], ["N", 0.3702, 0.5714, 0.5388], ["Y", 0.7525, 0.515, 0.4912], ["Y", 0.9306, 0.3128, 0.6095], ["O", 0.5055, 0.2108, 0.9497], ["O", 0.3817, 0.3764, 0.4412], ["O", 0.138, 0.9886, 0.8561]]}, "structure_after_r2scan": {"lattice_angstrom": [[10.88, 0.0, 0.0], [0.0, 10.88, 0.0], [0.0, 0.0, 31.296]], "sites_fractional": [["Si", 0.9726, 0.9885, 0.4357], ["Si", 0.2634, 0.2741, 0.4349], ["Si", 0.0476, 0.5511, 0.4389], ["Si", 0.2437, 0.7508, 0.4271], ["Si", 0.4473, 0.9337, 0.4492], ["Si", 0.7407, 0.2339, 0.4369], ["Si", 0.4845, 0.4798, 0.4307], ["Si", 0.7807, 0.7822, 0.4391], ["Si", 0.1223, 0.3852, 0.392], ["Si", 0.3736, 0.1101, 0.3995], ["Si", 0.1164, 0.8853, 0.389], ["Si", 0.3794, 0.6252, 0.3878], ["Si", 0.6306, 0.3712, 0.3904], ["Si", 0.8716, 0.1274, 0.3892], ["Si", 0.6163, 0.8746, 0.3971], ["Si", 0.8823, 0.6329, 0.3937], ["Si", 0.0008, 0.2528, 0.3484], ["Si", 0.2509, 0.004, 0.3487], ["Si", 0.0001, 0.7527, 0.3473], ["Si", 0.2511, 0.4999, 0.347], ["Si", 0.4965, 0.2414, 0.351], ["Si", 0.7426, 0.9972, 0.3497], ["Si", 0.5061, 0.7525, 0.3478], ["Si", 0.7548, 0.5035, 0.3494], ["Si", 0.125, 0.125, 0.3042], ["Si", 0.375, 0.375, 0.3042], ["Si", 0.125, 0.625, 0.3042], ["Si", 0.375, 0.875, 0.3042], ["Si", 0.625, 0.125, 0.3042], ["Si", 0.875, 0.375, 0.3042], ["Si", 0.625, 0.625, 0.3042], ["Si", 0.875, 0.875, 0.3042], ["Si", 0.0, 0.0, 0.2607], ["Si", 0.25, 0.25, 0.2607], ["Si", 0.0, 0.5, 0.2607], ["Si", 0.25, 0.75, 0.2607], ["Si", 0.5, 0.0, 0.2607], ["Si", 0.75, 0.25, 0.2607], ["Si", 0.5, 0.5, 0.2607], ["Si", 0.75, 0.75, 0.2607], ["Si", 0.125, 0.375, 0.2173], ["Si", 0.375, 0.125, 0.2173], ["Si", 0.125, 0.875, 0.2173], ["Si", 0.375, 0.625, 0.2173], ["Si", 0.625, 0.375, 0.2173], ["Si", 0.875, 0.125, 0.2173], ["Si", 0.625, 0.875, 0.2173], ["Si", 0.875, 0.625, 0.2173], ["Si", 0.0, 0.25, 0.1738], ["Si", 0.25, 0.0, 0.1738], ["Si", 0.0, 0.75, 0.1738], ["Si", 0.25, 0.5, 0.1738], ["Si", 0.5, 0.25, 0.1738], ["Si", 0.75, 0.0, 0.1738], ["Si", 0.5, 0.75, 0.1738], ["Si", 0.75, 0.5, 0.1738], ["Si", 0.125, 0.125, 0.1304], ["Si", 0.375, 0.375, 0.1304], ["Si", 0.125, 0.625, 0.1304], ["Si", 0.375, 0.875, 0.1304], ["Si", 0.625, 0.125, 0.1304], ["Si", 0.875, 0.375, 0.1304], ["Si", 0.625, 0.625, 0.1304], ["Si", 0.875, 0.875, 0.1304], ["Si", 0.0014, 0.997, 0.085], ["Si", 0.2493, 0.2498, 0.0864], ["Si", 0.0014, 0.5042, 0.0869], ["Si", 0.2506, 0.7468, 0.0864], ["Si", 0.4972, 0.0046, 0.0867], ["Si", 0.7471, 0.2482, 0.0862], ["Si", 0.5058, 0.4981, 0.0861], ["Si", 0.7508, 0.7469, 0.0883], ["Si", 0.1316, 0.3841, 0.0438], ["Si", 0.3665, 0.122, 0.0406], ["Si", 0.1238, 0.8636, 0.0408], ["Si", 0.386, 0.6297, 0.0435], ["Si", 0.625, 0.3708, 0.0399], ["Si", 0.8691, 0.1213, 0.0426], ["Si", 0.6324, 0.8801, 0.0475], ["Si", 0.873, 0.6258, 0.0431], ["Si", 0.9832, 0.2707, 0.0074], ["Si", 0.2655, 0.9686, 0.9972], ["Si", 0.9746, 0.7636, 0.9961], ["Si", 0.2842, 0.4865, 0.0004], ["Si", 0.477, 0.262, 0.9977], ["Si", 0.7634, 0.9746, 0.9975], ["Si", 0.4952, 0.7814, 0.0025], ["Si", 0.7752, 0.4784, 0.9992], ["O", 0.4055, 0.3497, 0.8272], ["O", 0.3668, 0.7057, 0.6623], ["N", 0.8763, 0.7284, 0.7466], ["O", 0.8729, 0.5695, 0.5462], ["Y", 0.2668, 0.0687, 0.6685], ["O", 0.0957, 0.6111, 0.5436], ["P", 0.2001, 0.3362, 0.6661], ["O", 0.5296, 0.1925, 0.5223], ["N", 0.731, 0.573, 0.7049], ["O", 0.5521, 0.738, 0.9566], ["Y", 0.0957, 0.5516, 0.9111], ["O", 0.5405, 0.5298, 0.6472], ["Y", 0.9453, 0.5716, 0.6926], ["O", 0.2203, 0.2674, 0.4854], ["Y", 0.4812, 0.0019, 0.915], ["O", 0.0116, 0.6952, 0.9515], ["N", 0.1511, 0.6558, 0.455], ["O", 0.3188, 0.1341, 0.7816], ["Y", 0.7066, 0.5252, 0.6111], ["P", 0.4946, 0.6159, 0.5174], ["O", 0.9244, 0.7863, 0.6586], ["O", 0.3733, 0.1369, 0.8808], ["N", 0.3377, 0.8302, 0.5933], ["N", 0.5811, 0.8476, 0.6061], ["N", 0.0493, 0.1997, 0.9652], ["O", 0.2105, 0.9897, 0.95], ["O", 0.481, 0.5147, 0.8832], ["O", 0.9124, 0.4428, 0.9055], ["P", 0.7831, 0.955, 0.8521], ["N", 0.4312, 0.8276, 0.8699], ["Y", 0.3941, 0.3568, 0.5184], ["O", 0.8818, 0.3732, 0.9912], ["P", 0.7355, 0.6867, 0.7396], ["N", 0.7369, 0.543, 0.9514], ["N", 0.1611, 0.4916, 0.768], ["Y", 0.2447, 0.823, 0.8373], ["O", 0.6177, 0.5917, 0.5498], ["O", 0.8215, 0.8413, 0.5771], ["O", 0.9399, 0.4243, 0.7443], ["O", 0.6469, 0.7862, 0.7158], ["N", 0.8508, 0.2606, 0.6798], ["Y", 0.879, 0.6925, 0.8178], ["O", 0.7338, 0.2959, 0.793], ["O", 0.1305, 0.7309, 0.7855], ["N", 0.83, 0.0293, 0.712], ["O", 0.516, 0.4367, 0.7485], ["O", 0.6512, 0.1855, 0.7114], ["Y", 0.2353, 0.7525, 0.5254], ["N", 0.5382, 0.504, 0.4818], ["P", 0.0007, 0.5173, 0.5313], ["P", 0.455, 0.9155, 0.6062], ["P", 0.2687, 0.7709, 0.6353], ["N", 0.3288, 0.8386, 0.4608], ["N", 0.5203, 0.9607, 0.4969], ["P", 0.3996, 0.0284, 0.7651], ["O", 0.7574, 0.9048, 0.8053], ["N", 0.6484, 0.1233, 0.4544], ["Y", 0.7182, 0.0942, 0.7737], ["N", 0.0185, 0.175, 0.8844], ["Y", 0.5023, 0.6138, 0.7084], ["O", 0.2002, 0.8719, 0.6604], ["Y", 0.746, 0.7799, 0.9297], ["Y", 0.7431, 0.8817, 0.653], ["Y", 0.0309, 0.982, 0.9161], ["P", 0.1879, 0.6334, 0.7547], ["Y", 0.716, 0.3793, 0.73], ["O", 0.7192, 0.088, 0.6409], ["N", 0.984, 0.4801, 0.4826], ["P", 0.0314, 0.4301, 0.7855], ["O", 0.2293, 0.2612, 0.708], ["Y", 0.3791, 0.5264, 0.6098], ["O", 0.9015, 0.5304, 0.6271], ["P", 0.7816, 0.5011, 0.9056], ["Y", 0.5519, 0.8351, 0.8144], ["Y", 0.3347, 0.3602, 0.7651], ["Y", 0.9281, 0.9784, 0.5345], ["Y", 0.9803, 0.7223, 0.5937], ["O", 0.672, 0.9817, 0.9558], ["N", 0.4319, 0.0516, 0.6179], ["O", 0.2527, 0.5595, 0.9565], ["O", 0.1249, 0.6665, 0.7115], ["Y", 0.8833, 0.3023, 0.8466], ["O", 0.9564, 0.1641, 0.5592], ["O", 0.6518, 0.9343, 0.8725], ["O", 0.2899, 0.4416, 0.6651], ["N", 0.8745, 0.8898, 0.4598], ["Y", 0.0176, 0.2178, 0.7245], ["O", 0.7249, 0.706, 0.48], ["P", 0.0841, 0.2509, 0.9206], ["O", 0.0242, 0.071, 0.4758], ["O", 0.1036, 0.045, 0.7099], ["Y", 0.0101, 0.2588, 0.5006], ["N", 0.9637, 0.5015, 0.8229], ["O", 0.2054, 0.2405, 0.6304], ["O", 0.7108, 0.4043, 0.8776], ["O", 0.3293, 0.6391, 0.7531], ["O", 0.1814, 0.6734, 0.6175], ["O", 0.7789, 0.6242, 0.8789], ["O", 0.7006, 0.0472, 0.5353], ["O", 0.0293, 0.3975, 0.5557], ["Y", 0.3963, 0.6661, 0.9123], ["O", 0.7325, 0.3379, 0.5942], ["Y", 0.203, 0.1622, 0.8428], ["O", 0.2131, 0.6702, 0.8784], ["Y", 0.3998, 0.328, 0.902], ["N", 0.8772, 0.8778, 0.978], ["O", 0.4061, 0.0336, 0.7168], ["O", 0.5315, 0.0362, 0.7849], ["O", 0.3805, 0.3768, 0.983], ["N", 0.8802, 0.8733, 0.876], ["Y", 0.0197, 0.8644, 0.7129], ["P", 0.6031, 0.0838, 0.4998], ["P", 0.7683, 0.1402, 0.6848], ["O", 0.3931, 0.886, 0.9841], ["O", 0.066, 0.3791, 0.6699], ["O", 0.8105, 0.3092, 0.4754], ["N", 0.1859, 0.3426, 0.9054], ["O", 0.3591, 0.9007, 0.7812], ["N", 0.0598, 0.2842, 0.7946], ["N", 0.6663, 0.6525, 0.7861], ["Y", 0.6505, 0.8244, 0.5371], ["O", 0.0755, 0.8557, 0.5513], ["O", 0.8008, 0.0945, 0.8432], ["Y", 0.5759, 0.4643, 0.8241], ["O", 0.4469, 0.3476, 0.5842], ["Y", 0.5822, 0.1982, 0.592], ["N", 0.366, 0.5674, 0.5378], ["Y", 0.75, 0.5075, 0.4922], ["Y", 0.9263, 0.3079, 0.6113], ["O", 0.5061, 0.2053, 0.9507], ["O", 0.3792, 0.3725, 0.4418], ["O", 0.1444, 0.977, 0.8573]]}, "definitions": "The barrier for holes is the channel's valence edge less the insulator's, and that for electrons is the insulator's conduction edge less the channel's. By our own rule, the glass's valence edge passes over one filled level for every 20 anions, which in oxides usually puts it 0.2 to 0.7 eV under the highest, and with nitrogen can put it further. Its conduction edge passes over up to as many empty levels that are spread over fewer than ten atoms.", "notes_on_the_results": {"why_null": "Most of this design's stacks have no gap, so charge can cross their interfaces and pin the line-up. The mean barriers are left null, as are those of each stack with no gap."}, "run_times": ["r²SCAN and HSE06 on the channel's crystal in our DFT code (8 atoms): 26 s on 16 vCPUs (Intel Xeon).", "melt, quench and vibrations of the glass with PET-MAD, 6 runs (103 atoms): 1,286 to 2,387 s each on 4 vCPUs (AMD EPYC, Intel Xeon).", "r²SCAN relaxation of the glass in our DFT code, 6 runs (103 atoms): 112 to 342 s each on 16 vCPUs (AMD EPYC, Intel Xeon).", "levels of the glass in our DFT code, once with HSE06 and twice with dielectric-dependent PBE0, 6 runs (103 atoms): 266 to 451 s each on 16 vCPUs (AMD EPYC, Intel Xeon).", "melt and quench of the insulator on the channel with PET-MAD, 10 runs (220 atoms): 502 to 1,107 s each on 16 vCPUs (AMD EPYC, Intel Xeon).", "r²SCAN relaxation of the stack in our DFT code, 10 runs (220 atoms): 99 to 355 s each on 16 vCPUs (AMD EPYC, Intel Xeon)."]}